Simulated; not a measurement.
{"material": "amorphous In₁₃Se₈₇", "nominal_atomic_percent": {"In": 13.0, "Se": 87.0}, "how_its_cells_were_made": "A learned potential (a NEP) cooled 6 melts of about 100 atoms (starting temperature 1200 K) at 0.7 K/ps, under 0.3 GPa, and another, PET-MAD, annealed them. VASP, in r²SCAN+rVV10 without spin, then relaxed each glass's atoms and volume at 0 K. The melts were cooled under a load, which was chosen to bring six trial glasses near their measured densities. So fast a quench leaves more disorder than a real glass has, and the composition may really crystallise or unmix.", "cell": "Number 1 of 6. One cell's values scatter about the glass's.", "atoms_in_the_cell": {"In": 14, "Se": 90}, "structure": {"method": "A learned potential's quench, last relaxed in r²SCAN+rVV10 by our DFT code.", "cubic_cell_side_angstrom": 14.567, "positions_angstrom": {"In": [[7.98, 7.28, 4.99], [10.99, 13.53, 5.74], [1.4, 4.17, 4.63], [13.4, 1.84, 6.46], [5.9, 4.15, 7.04], [13.49, 2.4, 1.77], [14.15, 12.72, 6.85], [13.56, 2.06, 12.15], [13.16, 7.19, 12.31], [5.59, 4.86, 3.51], [11.3, 14.35, 13.63], [12.01, 14.32, 9.26], [4.5, 1.59, 3.97], [12.51, 5.18, 4.32]], "Se": [[10.94, 1.18, 7.25], [9.75, 9.96, 3.29], [1.25, 4.34, 10.06], [6.67, 10.24, 13.49], [8.4, 11.44, 2.07], [2.33, 12.73, 10.37], [14.36, 4.77, 2.46], [12.33, 3.12, 10.14], [5.04, 3.09, 12.15], [6.03, 4.5, 13.75], [9.28, 0.47, 2.5], [6.69, 2.78, 4.71], [8.02, 7.09, 10.02], [3.06, 10.24, 0.57], [13.14, 8.65, 2.74], [11.97, 2.35, 14.24], [9.44, 5.05, 12.9], [11.93, 7.7, 4.55], [11.78, 12.01, 7.9], [8.9, 14.45, 12.69], [1.33, 1.22, 1.48], [12.13, 1.6, 3.86], [6.03, 1.19, 0.56], [8.19, 13.28, 7.61], [14.02, 12.45, 0.2], [2.17, 2.61, 14.19], [4.73, 5.62, 9.24], [13.21, 13.14, 4.48], [6.71, 6.32, 1.73], [7.41, 11.07, 10.49], [11.73, 8.71, 9.36], [8.41, 9.8, 5.23], [10.13, 2.66, 10.86], [9.19, 8.04, 8.31], [5.58, 6.5, 5.57], [10.33, 7.84, 0.73], [8.14, 3.46, 14.07], [4.44, 7.4, 12.54], [0.36, 9.07, 11.76], [1.86, 5.2, 12.17], [3.38, 6.77, 0.02], [7.82, 14.15, 0.93], [13.01, 13.97, 11.68], [4.82, 10.15, 6.46], [13.79, 4.4, 6.49], [8.83, 6.18, 2.8], [1.53, 11.03, 7.12], [5.57, 13.82, 11.8], [3.0, 1.28, 6.19], [5.82, 7.7, 9.42], [1.47, 1.42, 12.34], [1.06, 6.4, 8.95], [0.31, 9.81, 3.78], [8.71, 13.94, 4.55], [2.99, 6.42, 7.51], [5.23, 11.04, 4.41], [11.94, 13.01, 1.18], [4.63, 12.25, 7.81], [11.01, 5.74, 14.49], [2.59, 11.68, 13.4], [4.75, 14.09, 14.02], [12.19, 6.5, 10.03], [0.16, 9.25, 7.66], [3.38, 3.7, 2.77], [1.16, 13.36, 1.45], [8.53, 4.34, 7.75], [4.02, 14.57, 10.29], [14.43, 5.22, 13.42], [1.06, 1.37, 4.84], [10.66, 3.51, 3.67], [9.81, 11.15, 10.84], [3.06, 3.71, 6.87], [11.74, 9.15, 13.78], [6.64, 7.93, 13.16], [7.97, 11.04, 8.2], [2.18, 8.36, 3.85], [13.88, 9.95, 9.84], [10.49, 11.15, 13.01], [1.27, 6.8, 5.36], [9.67, 6.05, 6.74], [6.44, 10.45, 1.28], [9.43, 0.4, 10.4], [6.84, 3.42, 10.59], [14.56, 0.32, 8.34], [4.42, 13.91, 2.69], [6.28, 2.08, 8.78], [3.49, 10.98, 11.25], [1.66, 8.35, 0.17], [5.96, 13.68, 6.66], [3.23, 12.34, 3.98]]}}, "density": {"method": "The volume that VASP's r²SCAN+rVV10 gave after the learned potential's quench.", "known_error": "It was about 4% under the measured density in 32 chalcogenide glasses and films.", "g_per_cm3": 4.68}, "thermal_conductivity": {"method": "Calculated by the harmonic theory of Allen and Feldman, in r²SCAN+rVV10 without spin, by our plane-wave PAW DFT code. That relaxed the cell's atoms again at its volume, to 0.003 eV/Å, and found its force constants by perturbation theory, at 300 eV and Γ. They were interpolated to 4×4×4 wavevectors, with the long-ranged forces of the Born charges. A mode's diffusivity sums its couplings to the others by the heat flux, and we gave that sum's delta function a Gaussian's standard deviation of 0.34 meV, which is four spacings of the lower half of the modes. The modes have Bose–Einstein statistics, and the structure is frozen at every temperature. Anharmonicity, the long free paths of sound waves, any electrons' heat and a film's interfaces are left out.", "known_error": "It usually reads low, and it failed its check on changes. For about 35 chalcogenide glasses and films at room temperature, it gave a median of about 0.75 of the measured value, and 0.6 to 1.15 for eight in ten. Most bulk selenides read about 0.7, as did Ge₂Sb₂Te₅, the best-measured film, while one laboratory's films and two Te-rich glasses mostly read high. It followed the changes among bulk Ge–Ga–Se glasses, but among like tellurides it did worse than assuming none. Other temperatures are unchecked, and many such glasses soften or crystallise below 600 K.", "at_300_k_w_per_m_k": 0.134, "along_x_y_and_z_at_300_k_w_per_m_k": [0.131, 0.115, 0.155], "by_temperature_w_per_m_k": {"100 K": 0.124, "150 K": 0.13, "200 K": 0.132, "250 K": 0.133, "300 K": 0.134, "400 K": 0.135, "500 K": 0.135, "600 K": 0.135}}, "dielectric_response": {"method": "Perturbation theory in r²SCAN+rVV10 by our DFT code, on one shifted k-point, with the ions' part from the harmonic modes at Γ. One soft mode can dominate that part in a cell.", "known_error": "These weren't checked against measurements, and defect levels in a quenched cell's gap can inflate them. In 99 chalcogenide cells the electronic constant was a median 6% above that of a method in VASP, and the static one 9%.", "electronic_dielectric_constant": 8.52, "static_dielectric_constant": 13.4, "mean_born_charges_e": {"In": 2.79, "Se": -0.43}}, "run_times": ["r²SCAN+rVV10 relaxation, perturbation theory with a field and Allen–Feldman sums in our DFT code (104 atoms): 1,110 s on 16 vCPUs (AMD EPYC)."]}